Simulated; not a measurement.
{"formula": "Sr3Lu2O6", "space_group": "I4/mmm", "property": "Seebeck coefficient against doping and temperature", "of": {"carriers": "holes"}, "method": {"name": "Boltzmann equation at a constant relaxation time, on r²SCAN's bands with spin–orbit coupling", "program": "The DFT code and BoltzTraP2 26.3.1", "known_error": "In our only tests with gaps over 1 eV in r²SCAN, on three oxides and TiCoSb, whose gaps reach 2.2 eV, it fell short of all 14 measured coefficients, typically by a third. Our checks add no k-points between the lines that a note describes, so a value can occasionally be off by several times what they show, above all where many bands cross near an edge, as in a supercell."}, "notes": ["r²SCAN puts lutetium's filled 4f level too high, which may make the holes too heavy. In our tests on 66 wide-gap oxides of Lu, their conductivity mass in r²SCAN was typically 1.5 times that on HSE06's bands, and in 20 it was over twice that.", "Each mass is that of one parabolic band with as many holes and the same conductivity or Seebeck coefficient.", "While one sign of carrier conducts, the coefficient depends on how the relaxation time changes with energy, and not on its length. The second set of values has scattering in proportion to the density of states, which in doped crystals missed measurements by more, nearly always falling short, and sometimes had the wrong sign.", "Doping only moves the Fermi level in the static crystal's bands, which is crude at 10²¹ per cm³. Phonon drag and polarons are left out, and whether the crystal can be so doped or so heated isn't calculated.", "The remaining notes are on the crystal's structure and ground state.", "The gap in r²SCAN is typically 20 to 30% too narrow, by our tests."], "caution": "Some of these results are doubtful; see the notes after them.", "structure": {"cell": {"a": 4.215, "c": 20.238}, "sites": [["Sr", "2a", 0, 0, 0], ["Sr", "4e", 0, 0, 0.1819], ["Lu", "4e", 0, 0, 0.3996], ["O", "4e", 0, 0, 0.2982], ["O", "8g", 0, 0.5, 0.0806]], "relaxed_in": "r²SCAN", "starting_structure": "a guess, made by putting other elements into a structure that a learned potential had relaxed, and scaling its cell"}, "values": {"net_doping_per_cm3": [1e+18, 1e+19, 1e+20, 1e+21], "seebeck_coefficient_microvolt_per_K": {"300 K": [678, 480, 283, 105], "600 K": [756, 558, 360, 171], "900 K": [801, 603, 405, 211]}, "seebeck_coefficient_with_scattering_by_density_of_states_microvolt_per_K": {"300 K": [645, 447, 251, 79], "600 K": [719, 520, 323, 133], "900 K": [759, 561, 363, 168]}, "seebeck_coefficient_by_axis_microvolt_per_K": {"a": {"300 K": [679, 480, 284, 105], "600 K": [756, 558, 360, 171], "900 K": [801, 603, 405, 211]}, "c": {"300 K": [582, 384, 184, -15], "600 K": [674, 476, 280, 130], "900 K": [807, 609, 416, 268]}}, "conductivity_over_relaxation_time_1e18_per_ohm_m_s": {"300 K": [0.0092, 0.092, 0.91, 8.3], "600 K": [0.0081, 0.08, 0.8, 7.5], "900 K": [0.0069, 0.069, 0.69, 6.5]}, "conductivity_over_relaxation_time_by_axis_1e18_per_ohm_m_s": {"a": {"300 K": [0.014, 0.14, 1.4, 12], "600 K": [0.012, 0.12, 1.2, 11], "900 K": [0.01, 0.1, 1.0, 9.8]}, "c": {"300 K": [4.4e-05, 0.00043, 0.0038, 0.01], "600 K": [1.8e-05, 0.00018, 0.0016, 0.0095], "900 K": [1.2e-05, 0.00012, 0.0012, 0.01]}}, "fermi_level_below_the_valence_band_top_eV": {"300 K": [-0.14, -0.09, -0.02, 0.07], "600 K": [-0.34, -0.22, -0.1, 0.04], "900 K": [-0.56, -0.38, -0.2, 0.0]}, "conductivity_mass_in_electron_masses": {"300 K": [3.1, 3.1, 3.1, 3.4], "600 K": [3.5, 3.5, 3.5, 3.8], "900 K": [4.1, 4.1, 4.1, 4.3]}, "seebeck_mass_in_electron_masses": {"300 K": [4.2, 4.2, 4.1, 3.8], "600 K": [3.8, 3.8, 3.8, 3.7], "900 K": [3.6, 3.6, 3.6, 3.5]}, "highest_power_factor_over_relaxation_time_1e10_W_per_m_K2_s": {"300 K": 10, "600 K": 22, "900 K": 29}, "doping_at_that_power_factor_per_cm3": {"300 K": 4e+20, "600 K": 1e+21, "900 K": 1e+21}, "seebeck_coefficient_at_that_power_factor_microvolt_per_K": {"300 K": 162, "600 K": 171, "900 K": 211}, "gap_of_these_bands_eV": 2.89}, "ground_state": {"method": "r²SCAN", "program": "dft", "energy_above_hull_meV_per_atom": 125, "magnetic_order": "none"}, "notes_on_the_results": {"notes": ["The bands have a gap of 2.89 eV, against a gap of 3.13 eV without spin–orbit coupling.", "Within 0.3 eV of their top, the valence bands have maxima at the zone-boundary point k = (0, 0, 1) (one valley), at Γ (one valley, 0.02 eV lower), at the zone-boundary point k = (0, 0, 1) (one valley, 0.21 eV lower) and at Γ (one valley, 0.27 eV lower). Here k is in the reciprocal axes of the conventional cell. Valleys with a barrier of under 15 meV between them count as one. Where two bands cross, the interpolation can make the crossing look like a valley.", "The sums count the calculated bands' states within 1.2 eV of the band edges, with BoltzTraP2's limit on the Fermi function's argument (fd._FD_XMAX) set to 60. For the second set, our script finds the mean squared velocity at each energy in bins of 0.005 meV, on up to eight randomly shifted k-meshes.", "BoltzTraP2 interpolated the bands from 225 k-points that symmetry leaves distinct, and misses further points near the edges by about 1 meV. The crystal's lattice planes lie up to 10.1 Å apart, so each k-point near a band edge was put on a line of 12 across the zone, at right angles to those planes. As a check, the sums were repeated with lines of half as many, and with a Fourier series that is smoother from one line to the next, each time with other random shifts. That changes the given tables of Seebeck coefficients and conductivities by 1% or less, with a coefficient's size taken as at least 86 μV/K and at most 500.", "The values without an axis are for grains of all orientations side by side. It can conduct under 5% as well along c as it does at best, so the coefficient there is of little use.", "The highest power factor is sought among the dopings of 10¹⁷ to 10²¹ per cm³ that give the coefficient the carriers' own sign, and leave the Fermi level within 0.5 eV of the gap. At 600 and 900 K it is still rising at one of those limits."]}, "run_times": {"this_property": ["r²SCAN+SOC single point with band energies, 3 runs (11 atoms, 64 k-points): from 14 s (bands at 30 k-points) to 21 s (bands at 66 k-points) on 16 vCPUs (AMD EPYC), summing to 50 s.", "r²SCAN+SOC single point with band energies (11 atoms, 64 k-points, bands at 144 k-points): 5.0 min on 4 vCPUs (Intel Xeon).", "BoltzTraP2, band interpolation and Boltzmann transport, 3 runs (11 atoms, 13 bands): from 23 s (225 irreducible k-points) to 24 s (149 irreducible k-points) on 4 vCPUs (AMD EPYC), summing to 70 s.", "BoltzTraP2, band interpolation and search for valleys (11 atoms, 13 bands, 87 irreducible k-points): 4 s on 4 vCPUs (AMD EPYC).", "Together these used 38 vCPU-minutes."]}}